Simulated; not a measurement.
{"formula": "CsK2Ag3Sb2", "space_group": "R-3m", "property": "band gap under pressure", "method": {"name": "r²SCAN+rVV10, from cells of slightly less and more volume with the shape and atoms relaxed, at 0 K", "program": "dft", "known_error": "In our tests of r²SCAN on nine mostly stiff crystals without moments, the gap's dE/d ln V was on average 1.0 eV from the measured one and its dE/dP 7 meV per GPa, though a soft crystal's error per GPa can be many times that."}, "notes": ["The slopes leave out spin–orbit coupling, which can change them.", "The remaining notes are on the crystal's structure and ground state.", "The gap in r²SCAN+rVV10 is typically 20 to 30% too narrow, by our tests.", "With spin–orbit coupling a gap in r²SCAN+rVV10 is usually too narrow, so it needn't be nearer the real one than the gap without."], "structure": {"cell": {"a": 6.194, "c": 22.913}, "sites": [["Cs", "3a", 0, 0, 0], ["K", "6c", 0, 0, 0.4138], ["Ag", "9d", 0.5, 0, 0.5], ["Sb", "6c", 0, 0, 0.2554]], "relaxed_in": "r²SCAN+rVV10", "starting_structure": "a calculated one from the Open Quantum Materials Database"}, "values": {"gap_slope_with_pressure_meV_per_GPa": -121, "gap_slope_with_log_volume_eV": 2.82, "least_direct_gap_slope_with_log_volume_eV": 2.82, "hydrostatic_bulk_modulus_GPa": 23.4}, "ground_state": {"method": "r²SCAN+rVV10", "program": "dft", "energy_above_hull_meV_per_atom": 0, "band_gap_eV": 1.27, "band_gap_with_spin_orbit_eV": 1.14, "magnetic_order": "none"}, "notes_on_the_results": {"notes": ["With 2% less and more volume (steps of 0.02 in ln V), and the shape and atoms relaxed, the pressure changes by +0.49 and −0.44 GPa, which is a bulk modulus of 23.4 GPa. Each 1% of volume changes a by 0.33% and c by 0.34%.", "The r²SCAN+rVV10 gap changes by −57 meV when squeezed and by +56 meV when stretched, so dE/d ln V is 2.82 eV and dE/dP is −120.6 meV per GPa.", "The gap stays direct, so the least direct gap has nearly the same slope."]}, "run_times": {"this_property": ["r²SCAN+rVV10 relaxation in a fixed cell, 5 runs (8 atoms, 196 k-points): from 10 s (3 steps) to 42 s (4 steps) on 16 vCPUs (Intel Xeon), summing to 89 s.", "r²SCAN+rVV10 single point with band energies, 3 runs (8 atoms, 49 k-points, bands at 26 k-points): 8 to 12 s each on 4 vCPUs (Intel Xeon), summing to 32 s.", "Together these used 26 vCPU-minutes."]}}